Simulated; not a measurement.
{"formula": "CoPaTe2", "space_group": "P1", "property": "relaxed structure and formation energy", "method": {"name": "r²SCAN+rVV10", "program": "dft", "known_error": "On compounds of Pa to Cm in our tests, with or without rVV10, it missed over 50 measured formation enthalpies by 0.07 to 0.08 eV per atom and 147 volumes by 2.2% on average. Its competing phases and elements may have used any of our builds. Put on one zero, their energies agreed within 0.13 meV per atom in nine of ten, but about one magnetic run in fifty ended in another state."}, "notes": ["A learned potential took the relaxation's first steps, and DFT finished it. No distortion of lower symmetry was looked for, except any that an order of spins or orbitals brings, so the crystal may be unstable against one.", "The values with spin–orbit coupling rest on a further run, with no atom moved. All the others leave it out. With Pa to Cm we haven't tested the coupling's effect on the formation energy against measurement, and it can differ much between functionals and between programs.", "The hull is built from a list of measured and predicted phases of these elements, in the same method. Most of those were relaxed by a learned potential and then loosely by DFT, which in a few left the potential's cell as it was.", "In our tests the cohesive energies of 22 transition metals missed by 0.4 eV per atom on average, and a compound carries its elements' errors in proportion.", "In our tests the cohesive energies of Th to Cm missed by up to 1 eV per atom.", "A label such as Te1 counts that element's sites, in the structure's order.", "Our list of phases has no other structure of this formula, so none was compared.", "Few compounds of Pa have been made, so a missing competing phase is likelier than usual.", "Protactinium has no stable isotope, so this crystal is radioactive.", "Its two gaps alone don't show whether spin–orbit coupling has inverted the bands.", "Without spin–orbit coupling, a narrow gap in r²SCAN+rVV10 of a compound of Sb, Te, Hg or Tl can be too wide as well as too narrow.", "With spin–orbit coupling a gap in r²SCAN+rVV10 is usually too narrow, unless the bands are inverted, so it needn't be nearer the real one than the gap without.", "r²SCAN puts the magnetic metals Cr, Fe and Co too low in energy beside many of their compounds, so this crystal's energy above the hull may be too high."], "caution": "Some of these results are doubtful; see the notes after them.", "values": {"formation_energy_eV_per_atom": -0.682, "energy_above_hull_meV_per_atom": 101, "cohesive_energy_eV_per_atom": 4.9, "band_gap_eV": 0.53, "gap_is_direct": false, "least_direct_gap_eV": 0.69, "density_g_per_cm3": 8.66, "volume_Å3_per_atom": 26.14, "magnetic_order": "none", "formation_energy_with_spin_orbit_eV_per_atom": -0.671, "band_gap_with_spin_orbit_eV": 0.35, "least_direct_gap_with_spin_orbit_eV": 0.47, "dimensions_of_bonding": 2, "is_polar": true, "nearest_neighbours_Å": {"Co–Pa": 2.07, "Co–Te": 2.55}, "neighbours": {"Co": "3 Pa (1 at 2.07, 1 at 3.10 and 1 at 3.32 Å) and 3 Te (1 at 2.55, 1 at 2.56 and 1 at 2.62 Å)", "Pa": "3 Co (1 at 2.07, 1 at 3.10 and 1 at 3.32 Å) and 6 Te at 3.01 to 3.44 Å [1 more Te at 3.95 Å]", "Te1": "1 Co at 2.55 Å and 4 Pa at 3.01 to 3.44 Å", "Te2": "2 Co at 2.56 and 2.62 Å (103° apart) and 2 Pa at 3.15 and 3.22 Å"}, "lowest_mixture_of_other_formulas": [{"formula": "PaTe2", "space_group": "Immm", "share_of_atoms": 0.75, "formation_energy_eV_per_atom": -1.044, "structure_is_by_analogy": true}, {"formula": "Co", "share_of_atoms": 0.25}], "energy_above_that_mixture_meV_per_atom": 101}, "structure": {"cell": {"a": 4.043, "b": 4.133, "c": 6.566, "alpha": 73.64, "beta": 83.33, "gamma": 87.28}, "sites": [["Co", "1a", 0, 0, 0], ["Pa", "1a", 0.667, 0.3018, 0.1308], ["Te", "1a", 0.1388, 0.6406, 0.3649], ["Te", "1a", 0.5563, 0.9589, 0.7602]], "relaxed_in": "r²SCAN+rVV10", "before_relaxation": {"source": "a calculated one from the Alexandria database", "space_group": "P1", "cell": {"a": 3.975, "b": 4.017, "c": 7.325, "alpha": 75.47, "beta": 85.29, "gamma": 85.71}, "sites": [["Co", "1a", 0, 0, 0], ["Pa", "1a", 0.6249, 0.346, 0.112], ["Te", "1a", 0.1061, 0.6869, 0.3431], ["Te", "1a", 0.5374, 0.9843, 0.7754]]}}, "notes_on_the_results": {"notes": ["With a gap as narrow as this crystal's, r²SCAN+rVV10 can put the wrong valley lowest, as it does in Ge.", "Through its 3 Te, Co shares edges with 4 Pa, and corners with 2 Co (Co–Te–Co 103°). Through its 6 Te, Pa shares faces with 2 Pa, edges with 4 Co and 2 Pa, and corners with 4 Pa (Pa–Te–Pa 125 to 127°).", "The strongest bonds, judged by their lengths, form layers, and the shortest contact between those is Te–Te at 3.74 Å.", "The formation energy is relative to ferromagnetic fcc Co (lower in r²SCAN+rVV10 than its usual form), tetragonal Pa and trigonal Te.", "No lower state came from starting with parallel or opposed spins.", "The band gap is indirect, from a point near k = (0.07, 0.1, 0.09) to a point near k = (−0.2, 0.49, 0.12). The least direct gap lies at a point near k = (0.13, 0.08, 0.08). Here k is in the reciprocal axes of the conventional cell."]}, "run_times": {"relaxation_and_ground_state": ["The learned potential PET-OMat, first guess at the structure, which DFT may not use (4 atoms): 7 s on 4 vCPUs (Intel Xeon).", "r²SCAN+rVV10 single point, 5 runs (4 atoms): from 13 s (120 k-points, light settings) to 51 s (480 k-points) on 4 vCPUs (Intel Xeon), summing to 2.2 min.", "r²SCAN+rVV10 single point, 5 runs (spin-polarised, light settings): from 18 s (4 atoms, 288 k-points) to 31 s (8 atoms, 144 k-points) on 16 vCPUs (Intel Xeon), summing to 2.3 min.", "r²SCAN+rVV10 relaxation, 3 runs (4 atoms): from 9 s (196 k-points, 2 steps) to 43 s (192 k-points, 11 steps) on 16 vCPUs (Intel Xeon), summing to 66 s.", "r²SCAN+rVV10 single point with band energies (4 atoms, 224 k-points, bands at 590 k-points): 20 s on 16 vCPUs (Intel Xeon).", "r²SCAN+rVV10 single point with band energies, 3 runs (4 atoms, 224 k-points): from 22 s (bands at 69 k-points) to 28 s (bands at 45 k-points) on 4 vCPUs (Intel Xeon), summing to 73 s.", "r²SCAN+rVV10+SOC single point with band energies, 2 runs (4 atoms, 120 k-points): 14 s (bands at 17 k-points) and 20 s (with a search for the band edges over many further k-points) on 16 vCPUs (Intel Xeon).", "Together these used 83 vCPU-minutes."]}}